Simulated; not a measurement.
{"formula": "InAlSe2", "space_group": "C2/c", "property": "relaxed structure and formation energy", "method": {"name": "r²SCAN+rVV10", "program": "dft", "known_error": "On compounds with a large volume per atom in our tests, it missed measured formation enthalpies by 0.06 eV per atom and volumes by 1.7% on average. Its competing phases and elements may have used one too. Put on one zero, their energies agreed within 0.13 meV per atom in nine of ten, but about one magnetic run in fifty ended in another state."}, "notes": ["A learned potential took the relaxation's first steps, and DFT finished it. No distortion of lower symmetry was looked for, except any that an order of spins or orbitals brings, so the crystal may be unstable against one.", "The hull is built from a list of measured and predicted phases of these elements, in the same method. Most of those were relaxed by a learned potential and then loosely by DFT, which in a few left the potential's cell as it was.", "The formation energy is relative to fcc In, fcc Al and trigonal Se."], "caution": "Some of these results are doubtful; see the notes after them.", "values": {"formation_energy_eV_per_atom": -0.792, "energy_above_hull_meV_per_atom": 43, "cohesive_energy_eV_per_atom": 3.74, "band_gap_eV": 0.35, "gap_is_direct": false, "least_direct_gap_eV": 0.73, "density_g_per_cm3": 4.76, "volume_Å3_per_atom": 26.15, "magnetic_order": "none", "dimensions_of_bonding": 3, "is_polar": false, "nearest_neighbours_Å": {"Al–Se": 2.4, "In–Se": 3.09}, "neighbours": {"In": "6 Se (2 at 3.09, 2 at 3.29 and 2 at 3.67 Å) and 2 In at 3.21 Å [2 more Se at 3.90 Å]", "Al": "4 Se (2 at 2.40 and 2 at 2.41 Å) [AlSe₄ tetrahedron, angles 100 to 117°]", "Se": "2 Al at 2.40 and 2.41 Å (80° apart) and 3 In (1 at 3.09, 1 at 3.29 and 1 at 3.67 Å)"}, "shortest_distances_of_other_pairs_Å": {"Al–Al": 3.07, "In–Al": 3.74}, "lowest_mixture_of_other_formulas": [{"formula": "Al2Se3", "space_group": "Pnma", "share_of_atoms": 0.625, "formation_energy_eV_per_atom": -0.996, "structure_is_by_analogy": true}, {"formula": "InSe", "space_group": "R3m", "share_of_atoms": 0.25, "formation_energy_eV_per_atom": -0.654, "structure_is_from": "the Materials Project"}, {"formula": "In", "share_of_atoms": 0.125}], "energy_above_that_mixture_meV_per_atom": -6}, "structure": {"cell": {"a": 10.271, "b": 8.304, "c": 6.141, "beta": 126.98}, "sites": [["In", "4e", 0, 0.0572, 0.25], ["Al", "4e", 0, 0.5076, 0.25], ["Se", "8f", 0.1588, 0.3426, 0.6525]], "relaxed_in": "r²SCAN+rVV10", "before_relaxation": {"source": "a calculated one from the Alexandria database", "space_group": "C2/c", "cell": {"a": 10.433, "b": 8.632, "c": 6.196, "beta": 126.09}, "sites": [["In", "4e", 0, 0.0694, 0.25], ["Al", "4e", 0, 0.5066, 0.25], ["Se", "8f", 0.1559, 0.3469, 0.6477]]}}, "notes_on_the_results": {"notes": ["With a gap as narrow as this crystal's, r²SCAN+rVV10 can put the wrong valley lowest, as it does in Ge.", "Through its 6 Se, In shares edges with 4 In and 3 Al, and corners with 4 In (In–Se–In 154°) and 6 Al. Through its 4 Se, Al shares edges with 3 In and 2 Al, and corners with 6 In.", "The crystal lies 43 meV per atom above another structure of this formula, one from OQMD in space group I4/mcm. That structure has a formation energy of −0.835 eV per atom and 25.1 Å³ per atom, and is listed with 8 atoms in its primitive cell. On its own mesh of k-points, that structure's gap is zero in r²SCAN+rVV10.", "The Al₂Se₃ in the mixture lies 5 meV per atom below a measured form, which is in space group Cc (COD 2310488).", "No moments survive from a start with parallel spins.", "The band gap is indirect, from a point near k = (0.44, 0, −0.44) to the zone-boundary point k = (0, 1, 0). The least direct gap lies at the zone-boundary point k = (0, 1, 0). Here k is in the reciprocal axes of the conventional cell.", "In r²SCAN+rVV10, a gap as narrow as this crystal's is often half the real one, or less."]}, "run_times": {"relaxation_and_ground_state": ["The learned potential PET-MAD, first guess at the structure, which DFT may not use (8 atoms): 22 s on 4 vCPUs (AMD EPYC).", "r²SCAN+rVV10 single point (8 atoms, 45 k-points, spin-polarised): 11 s on 4 vCPUs (AMD EPYC).", "r²SCAN+rVV10 relaxation, 2 runs (8 atoms): 11 s (100 k-points, 7 steps) and 13 s (192 k-points, 4 steps) on 16 vCPUs (AMD EPYC).", "r²SCAN+rVV10 single point with band energies (8 atoms, 108 k-points, bands at 186 k-points): 9 s on 16 vCPUs (AMD EPYC).", "r²SCAN+rVV10 single point with band energies (8 atoms, 108 k-points, bands at 15 k-points): 12 s on 4 vCPUs (AMD EPYC).", "Together these used 12 vCPU-minutes."]}}